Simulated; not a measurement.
{"material": "amorphous In₇₂Sn₂₂Zn₆ oxide", "nominal_atomic_percent": {"In": 27.91, "O": 61.24, "Sn": 8.53, "Zn": 2.33}, "how_its_cells_were_made": "The learned potential PET-MAD-S 1.6 cooled 6 melts of about 100 atoms (starting temperature 3500 to 4200 K) at 76 to 280 K/ps, with its pressure corrected to DFT's, to 45% of their starting temperature, and then to 300 K in a few ps. VASP, in r²SCAN+rVV10 without spin, then relaxed each glass's atoms and volume at 0 K. Springs kept the hot anions from pairing. So fast a quench leaves more disorder than a real glass has, and the composition may really crystallise or unmix.", "cell": "Number 6 of 6. One cell's values scatter about the glass's.", "atoms_in_the_cell": {"In": 28, "O": 61, "Sn": 8, "Zn": 3}, "structure": {"method": "A learned potential's quench, last relaxed in r²SCAN+rVV10 by our DFT code.", "cubic_cell_side_angstrom": 11.001, "positions_angstrom": {"In": [[5.33, 8.72, 2.86], [10.42, 8.48, 1.2], [1.99, 7.38, 6.82], [0.86, 3.32, 3.67], [1.43, 5.56, 0.65], [2.92, 8.87, 0.13], [10.56, 10.33, 6.59], [8.46, 3.52, 3.8], [4.6, 6.19, 10.97], [8.78, 0.99, 1.24], [10.48, 6.24, 3.88], [1.25, 4.22, 8.89], [0.82, 2.2, 0.75], [4.6, 3.71, 2.59], [1.24, 0.06, 9.9], [6.04, 5.55, 4.95], [0.14, 0.07, 3.47], [5.11, 7.22, 8.0], [10.6, 7.44, 9.29], [4.12, 10.52, 7.91], [9.41, 2.09, 9.11], [9.35, 4.49, 6.9], [6.31, 3.01, 7.05], [3.8, 2.99, 10.2], [6.83, 3.92, 10.16], [5.42, 0.02, 10.65], [3.12, 4.56, 5.87], [8.25, 9.9, 9.42]], "O": [[1.37, 9.16, 5.93], [3.59, 6.11, 7.1], [1.71, 0.22, 1.03], [7.43, 10.92, 0.04], [9.04, 6.16, 8.18], [9.16, 7.16, 5.24], [0.18, 1.1, 5.4], [9.83, 8.76, 7.78], [0.88, 0.37, 7.9], [2.51, 2.74, 2.1], [8.44, 2.81, 0.04], [4.96, 10.26, 4.41], [3.38, 10.57, 9.81], [1.91, 2.19, 9.93], [10.74, 3.19, 7.82], [3.24, 0.54, 6.36], [7.98, 3.41, 8.3], [10.37, 0.96, 10.57], [9.16, 5.07, 2.54], [10.73, 6.57, 0.24], [6.02, 10.85, 8.59], [7.81, 1.72, 3.05], [5.08, 4.21, 0.61], [10.63, 2.07, 2.53], [0.92, 8.97, 10.43], [2.82, 4.91, 10.24], [2.92, 6.98, 1.29], [0.94, 6.26, 8.26], [3.9, 8.79, 6.84], [9.04, 8.35, 10.5], [3.54, 8.22, 3.92], [7.12, 10.04, 3.06], [9.97, 10.38, 1.9], [3.9, 5.35, 3.75], [4.1, 7.83, 9.77], [1.14, 5.14, 2.67], [4.81, 1.73, 3.22], [5.89, 7.3, 1.3], [6.69, 7.32, 3.84], [9.81, 9.97, 4.66], [8.88, 7.71, 2.49], [6.71, 1.3, 5.84], [8.88, 0.33, 7.99], [6.54, 6.58, 6.63], [1.54, 6.15, 5.12], [4.5, 1.56, 0.58], [4.32, 9.96, 1.39], [10.29, 4.25, 4.85], [7.07, 8.29, 8.61], [7.71, 4.14, 5.65], [0.65, 7.77, 2.92], [5.45, 2.74, 9.0], [2.25, 10.94, 3.63], [2.58, 3.29, 7.57], [0.15, 3.99, 10.85], [5.06, 3.87, 5.7], [2.25, 2.89, 5.02], [7.86, 5.56, 0.26], [7.53, 9.25, 5.98], [5.97, 5.76, 9.4], [6.57, 4.61, 3.07]], "Sn": [[6.33, 0.68, 4.0], [2.4, 6.73, 3.34], [3.12, 9.85, 5.12], [8.22, 7.63, 7.01], [3.34, 0.78, 2.09], [1.62, 1.78, 6.63], [7.43, 6.28, 2.13], [8.31, 8.78, 4.14]], "Zn": [[7.22, 10.87, 6.98], [9.52, 4.63, 0.6], [7.62, 6.89, 9.89]]}}, "density": {"method": "The volume that VASP's r²SCAN+rVV10 gave after the learned potential's quench.", "known_error": "It was 4% from the measured density (root mean square) in 45 oxide glasses and dense films.", "g_per_cm3": 6.66}, "thermal_conductivity": {"method": "Calculated by the harmonic theory of Allen and Feldman, in r²SCAN+rVV10 without spin, by our plane-wave PAW DFT code. That relaxed the cell's atoms again at its volume, to 0.003 eV/Å, and found its force constants by perturbation theory, at 500 eV and Γ. They were interpolated to 4×4×4 wavevectors, with the long-ranged forces of the Born charges. A mode's diffusivity sums its couplings to the others by the heat flux, and we gave that sum's delta function a Gaussian's standard deviation of 1 meV, which is four spacings of the lower half of the modes. The modes have Bose–Einstein statistics, and the structure is frozen at every temperature. Anharmonicity, the long free paths of sound waves, any electrons' heat and a film's interfaces are left out.", "known_error": "It usually reads low, and it failed its check on films. For about 55 bulk oxide glasses at room temperature, it gave a median 0.8 of the measured value, and 0.65 to 1.1 for eight in ten. About a quarter of those were measured as diffusivities, which we multiplied by our own heat capacities. For 19 oxide and nitride films the median was 0.8 too, but that range was 0.5 to 1.6, and it predicted the changes between one laboratory's films no better than assuming none. In–Zn and In–Ga–Zn oxides read 0.45 to 0.75, and no oxide of Hf or Zr could be checked. Other temperatures are nearly unchecked, and the cold values can be much lower still, as Si₃N₄'s was at 100 K.", "at_300_k_w_per_m_k": 0.758, "along_x_y_and_z_at_300_k_w_per_m_k": [0.785, 0.723, 0.767], "by_temperature_w_per_m_k": {"100 K": 0.436, "150 K": 0.566, "200 K": 0.655, "250 K": 0.716, "300 K": 0.758, "400 K": 0.809, "500 K": 0.837, "600 K": 0.853}}, "dielectric_response": {"method": "Perturbation theory in r²SCAN+rVV10 by our DFT code, on a shifted 2×2×2 mesh, with the ions' part from the harmonic modes at Γ. One soft mode can dominate that part in a cell.", "known_error": "These weren't themselves checked against measurements. In 356 oxide cells both constants were a median 2% above those of a method in VASP, whose static constant erred by about 25% against measured oxides. That one was 1.6 to 1.8 times too high for five of nine films with much La or Zr, and only 0.4 to 0.6 of the four highest measured constants, those of Nb₂O₅, SrTa₂O₆, LaLuO₃ and a bismuth borate.", "electronic_dielectric_constant": 4.35, "static_dielectric_constant": 14.1, "mean_born_charges_e": {"In": 3.26, "O": -2.13, "Sn": 4.01, "Zn": 2.17}}, "notes_on_the_results": {"remarks": ["1 of the 6 melts showed Bragg peaks at first, and ended amorphous only when cooled again, faster."]}, "run_times": ["r²SCAN+rVV10 relaxation, perturbation theory with a field and Allen–Feldman sums in our DFT code (100 atoms): 596 s on 16 vCPUs (AMD EPYC)."]}